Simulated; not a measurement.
{"formula": "EuZn2P2", "space_group": "P-3m1", "property": "sound speeds, the Debye temperature, and rough estimates of the thermal conductivity", "method": {"name": "Christoffel's equation for sound, starting from the crystal as relaxed in revPBE+D3", "program": "dft", "run_in": "revPBE+D3", "by_quantity": ["Debye temperature, longitudinal speed of sound, transverse speed of sound: revPBE+D3, from the elastic constants"], "in_general": "The elastic constants, from strained cells in the ground state's own method, give the speeds and the Debye temperature. Cahill's model gives the conductivity of a glass, and Slack's formula a rough one for the crystal, with no scattering calculated and the anharmonicity guessed from Poisson's ratio. In our test on 51 measured crystals, with r²SCAN's elastic constants, Slack's was typically off by a factor of 2.6, either way. The ground state's own program gives the stresses. Our own scripts fit the elastic constants to them, and apply the published formulas."}, "values": {"longitudinal_sound_speed_of_a_polycrystal_in_km/s": 4.7, "shear_sound_speed_of_a_polycrystal_in_km/s": 2.72, "Debye_mean_of_the_sound_speeds_in_km/s": 3.0, "highest_sound_speed_in_any_direction_in_km/s": 5.06, "lowest_sound_speed_in_any_direction_in_km/s": 2.37, "acoustic_impedance_of_a_polycrystal_in_MRayl": 29.0, "Debye_temperature_from_the_elastic_constants_in_K": 337, "least_lattice_thermal_conductivity_at_300_K_by_Cahill's_model_in_W/(m_K)": 0.74, "lattice_thermal_conductivity_at_300_K_by_Slack's_formula_in_W/(m_K)": null}, "structure": {"cell": {"a": 3.996, "c": 6.703}, "sites": [["Eu", "1a", 0, 0, 0], ["Zn", "2d", "1/3", "2/3", 0.3657], ["P", "2d", "1/3", "2/3", 0.7359]], "relaxed_in": "revPBE+D3", "starting_structure": "a calculated one from the Materials Project"}, "notes_on_the_results": {"notes": ["Sound, from the elastic constants by the DFT code's revPBE+D3: in a polycrystal 4.70 km/s lengthwise and 2.72 in shear, from a bulk modulus of 75.9 GPa, a shear modulus of 45.6 GPa and a density of 6.17 g/cm³. Its acoustic impedance is 29.0 MRayl.", "The three waves' speeds in km/s are 4.97, 3.11 and 2.37 along a; 4.48, 2.54 and 2.54 along c. Over all directions they range from 2.37 to 5.06.", "Debye temperature: 337 K, from a mean speed of 3.00 km/s, which is over the single crystal's directions and weights the slowest waves most.", "Cahill's model gives 0.74 W/(m K) at 300 K for the conductivity that its lattice would have as a glass, which is roughly the least that it could have.", "In revPBE+D3 it is a metal, whose electrons carry and scatter heat, so Slack's estimate is left out."]}, "run_times": {"this_calculation": ["revPBE+D3 relaxation in a fixed cell for the elastic constants, 5 runs (5 atoms, 2,890 k-points, spin-polarised): from 23 s (4 steps) to 2.6 min (5 steps) on 16 vCPUs, summing to 9.0 min."]}}